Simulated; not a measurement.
{"formula": "Ba3CuAu3", "space_group": "Imm2", "property": "electric field gradients and quadrupole couplings", "method": {"name": "r²SCAN", "program": "dft", "known_error": "These runs use's own PAW data, which differ from the ground state's."}, "notes": ["The gradients are for atoms at rest. Vzz is the tensor's principal value of largest size. A coupling is the size of eQVzz/h, for the isotope's tabulated quadrupole moment Q (Stone, IAEA, INDC(NDS)-0833, 2021). A site's number counts its element's sites in the structure's order.", "Spin–orbit coupling is left out, which can move the gradients at and beside Au. In our tests it moved some heavy elements' by next to nothing, and Bi's in Bi₂Se₃ by over half."], "caution": "Some of these results are doubtful; see the notes after them.", "structure": {"cell": {"a": 4.474, "b": 4.67, "c": 20.736}, "sites": [["Ba", "2a", 0, 0, 0], ["Ba", "2a", 0, 0, 0.3608], ["Ba", "2b", 0, 0.5, 0.1807], ["Cu", "2b", 0, 0.5, 0.6135], ["Au", "2a", 0, 0, 0.5493], ["Au", "2a", 0, 0, 0.827], ["Au", "2b", 0, 0.5, 0.7378]], "relaxed_in": "r²SCAN", "starting_structure": "a calculated one from the Alexandria database"}, "values": {"sites": {"Ba1": {"Vzz_1e21_V_per_m2": -1.62, "asymmetry": 0.84, "isotope": "137Ba", "quadrupole_coupling_size_MHz": 9.22, "highest_NQR_line_MHz": 5.13}, "Ba2": {"Vzz_1e21_V_per_m2": 3.41, "asymmetry": 0.87, "isotope": "137Ba", "quadrupole_coupling_size_MHz": 19.5, "highest_NQR_line_MHz": 10.9}, "Ba3": {"Vzz_1e21_V_per_m2": -4.82, "asymmetry": 0.82, "isotope": "137Ba", "quadrupole_coupling_size_MHz": 27.5, "highest_NQR_line_MHz": 15.2}, "Cu": {"Vzz_1e21_V_per_m2": 5.5, "asymmetry": 0.04, "isotope": "63Cu", "quadrupole_coupling_size_MHz": 29.3, "highest_NQR_line_MHz": 14.6}, "Au1": {"Vzz_1e21_V_per_m2": 22.6, "asymmetry": 0.36, "Vzz_axis": "along a", "isotope": "197Au", "quadrupole_coupling_size_MHz": 298, "highest_NQR_line_MHz": 152}, "Au2": {"Vzz_1e21_V_per_m2": 19.6, "asymmetry": 0.59, "Vzz_axis": "along a", "isotope": "197Au", "quadrupole_coupling_size_MHz": 259, "highest_NQR_line_MHz": 137}, "Au3": {"Vzz_1e21_V_per_m2": 21.8, "asymmetry": 0.74, "Vzz_axis": "along a", "isotope": "197Au", "quadrupole_coupling_size_MHz": 288, "highest_NQR_line_MHz": 157}}}, "ground_state": {"method": "r²SCAN", "program": "dft", "energy_above_hull_meV_per_atom": 48, "magnetic_order": "none"}, "notes_on_the_results": {"notes": ["By Löwdin's projections in the DFT code, Au1's d orbitals hold 9.72 electrons, and dxy + dx²−y² − (dxz + dyz)/2 − dz² is 0.00, with z along the axis of Vzz; Au2's d orbitals hold 9.72 electrons, and dxy + dx²−y² − (dxz + dyz)/2 − dz² is 0.00, with z along the axis of Vzz; Au3's d orbitals hold 9.73 electrons, and dxy + dx²−y² − (dxz + dyz)/2 − dz² is 0.00, with z along the axis of Vzz. These counts move charge from anions to cations, so they compare only between sites with like neighbours, and to about 0.03 electron. A positive imbalance makes Vzz more positive, but uneven p orbitals, which aren't counted, often outweigh it.", "The gradient at Au1, Au2 and Au3 is less sure than the known error says. Those of linear gold(I) were 11 to 38% too small, and those of square-planar gold(III) up to 1.9 mm/s off, most of all where the measured one is near zero.", "At Ba1, Ba2, Ba3 and Cu, a coarser mesh of k-points may change the gradient by up to a quarter, or by 0.04 × 10²¹ V/m² where it is small.", "Where the asymmetry is near 1, Vzz's sign and axis say little."]}, "run_times": {"this_property": ["r²SCAN single point with electric field gradients (7 atoms, 1,944 k-points): 4.2 min on 4 vCPUs (Intel Xeon).", "r²SCAN single point with electric field gradients on a coarser k-mesh as a check (7 atoms, 945 k-points): 42 s on 4 vCPUs (Intel Xeon).", "r²SCAN single point (7 atoms, 432 k-points): 56 s on 4 vCPUs (AMD EPYC).", "Together these used 23 vCPU-minutes."]}}